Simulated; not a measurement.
{"step": "H2* + Cl* → HCl* + H*", "face": "CsCl-type RuSi(110)", "about": "Part of a network of reactions for the thermal atomic layer deposition of RuSi on itself. The slab was cut from the crystal at rev-vdW-DF2's lattice (a = 2.931 Å), and is 6.3 Å thick, with its lowest 50% of atoms held and Ru and Si outermost. In rev-vdW-DF2 it had the lowest surface energy of 8 endings of 5 low-index faces that aren't polar, each in its smallest cell, at chemical potentials midway between those of the film's equilibria with its two neighbouring solids. In rev-vdW-DF2's tests of this slab with Cl, CO and an adatom, a finer k-mesh than the energies' moved an energy of adsorption by up to 0.03 eV (1.5%), a wider cell (where the site was the same) by 0.02 eV (1.1%), and more held layers by 0.04 eV (2.2%), where the percentages are of those energies' mean size. The film is taken to be this form of the crystal, though it may grow in another, or be amorphous.", "method": "Plane-wave PAW DFT in our DFT code. rev-vdW-DF2 made the structures and vibrations, from starts that learned potentials proposed, and r²SCAN+rVV10, optB88-vdW and RPBE are single points on those structures. optB88-vdW is close kin to rev-vdW-DF2, so their agreement shows little, and RPBE has no dispersion, so it binds large fragments too weakly. A star marks what is adsorbed. Each fragment is alone in its cell on a clean face, where a film that grows is crowded and rough. Energies are electronic, with no zero-point energy unless they say so. The slab is Ru32Si32, with its lowest 32 atoms held, in a cell of 0.97 nm² by 22.5 Å, with a dipole correction. Its k-mesh is 2×2 shifted for structures and 3×3 for energies, which are extrapolated from a Gaussian smearing of 0.2 eV. Each energy had a search for lower electronic states. rev-vdW-DF2's also tested for a magnet, and the other methods have spin only where it found one. Wavenumbers are with the slab held still, so by the reduced mass the stretch of a bond to one of its atoms is too low, by up to about half where that atom is much the lighter. Reactants and products are each at their lowest found, and apart, from runs that aren't among those timed here. For a metal complex that any cycle doses, a whole silane, H2, O2, O3 and N2O, that is only among the forms in which it lands from the gas. Atoms count as bonded within 1.22 times the sum of their covalent radii plus 0.1 Å, and hollows of different stacking aren't told apart.", "search": "The learned potential PET-MAD began 18 scans and 40 guesses with the bonds half made, and refined the lowest, which it also tried at 24 other places. Another learned potential climbed from 32 copies of the lowest tops. DFT tried 2 of the lowest paths, and a lower one may exist. Moves between sites and conformers are taken to be faster than the step. One calculator jumped between all these structures, which is the likely cause of any warning on its trajectory's energy.", "known_errors": ["Against 15 barriers of small molecules on Ru, Rh, Ir and NiAl, derived from measurements (three are those of functionals that match molecular beams, one of them RPBE), the mean absolute error was 0.41 eV (46% of the mean size) in rev-vdW-DF2, 0.50 (55%) in r²SCAN+rVV10, 0.35 (39%) in optB88-vdW and 0.16 (18%) in RPBE. On average rev-vdW-DF2 put the 7 from the gas 0.56 eV (77%) too low, the 5 splittings on the surface 0.29 eV (31%) too low and the 3 recombinations 0.28 eV (22%) too high. In rev-vdW-DF2, 29 differences between them of over 0.2 eV (0.87 on average) were 58% off, and 86% had the right sign. So rev-vdW-DF2 missed our pass mark (0.2 eV and 25%, with differences under 50% off and 85% right in sign). RPBE met it. Trends between faces are barely tested. No measured case had a halogen, a precursor or a large ligand, or was on Mo or a silicide.", "A random 162 steps were searched again on PET-MAD alone, about three times as hard and from another seed. In rev-vdW-DF2 its top was over 0.1 eV lower (about 14% of a typical barrier) in 24, and that much higher in 11. Only 10 of the lower ones were converged saddles that lead to the products, and those were at most 0.5 eV lower.", "As a test of the program alone, VASP made r²SCAN+rVV10 single points on the same structures for 1099 steps of smaller fragments without spin. Its barriers differed from our DFT code's by a mean 0.004 eV (0.6% of their mean size), and by at most 0.03."], "outcome": "The top is a saddle that was converged on DFT's forces, with a negative curvature along its mode. DFT relaxations from its two sides gave the structures before and after it. Those could stop at 0.05 eV/Å, so either may be a shelf and no true minimum.", "top_above_the_reactants_eV": {"rev-vdW-DF2": 0.76, "r²SCAN+rVV10": 0.84, "optB88-vdW": 0.74, "RPBE": 0.72, "range": "0.12 eV, 16% of their mean size (0.10 eV without RPBE)"}, "reaction_energy_eV": {"rev-vdW-DF2": 0.63, "r²SCAN+rVV10": 0.67, "optB88-vdW": 0.6, "RPBE": 0.54, "range": "0.13 eV, 21% of their mean size (0.07 eV without RPBE)", "signs": "agree"}, "rates": {"about": "By transition-state theory, at kT/h over the highest in free energy of the top and the two sides, with no tunnelling, diffusion or count of equivalent paths. Where two fragments meet, a constant is per site, and is to be multiplied by both coverages. The adsorbate's atoms vibrate harmonically on a rigid slab, with imaginary modes and those under 50 cm⁻¹ raised to that, which understates the entropy of what is loosely bound.", "°C": [200, 300, 400], "forward": {"rev-vdW-DF2_zero_point_change_to_the_top_eV": -0.09, "rev-vdW-DF2_prefactor_over_the_top_at_300_°C_per_s": "2.2e+12", "log10_rate_constant_per_s": {"rev-vdW-DF2": [5.2, 6.4, 7.3], "r²SCAN+rVV10": [4.4, 5.8, 6.8], "optB88-vdW": [5.4, 6.6, 7.5], "RPBE": [5.7, 6.8, 7.7], "range": [1.3, 1.0, 0.9], "range_without_RPBE": [1.0, 0.8, 0.7]}}, "backward": {"rev-vdW-DF2_zero_point_change_to_the_top_eV": -0.06, "rev-vdW-DF2_prefactor_over_the_top_at_300_°C_per_s": "3.8e+11", "log10_rate_constant_per_s": {"rev-vdW-DF2": [10.9, 11.0, 11.0], "r²SCAN+rVV10": [10.6, 10.7, 10.8], "optB88-vdW": [10.8, 10.9, 11.0], "RPBE": [10.4, 10.6, 10.7], "range": [0.5, 0.4, 0.3], "range_without_RPBE": [0.3, 0.3, 0.2]}}}, "in_rev-vdW-DF2": {"apart": {"H2*": "H to 1 Ru (×2)", "Cl*": "Cl to 2 Ru", "HCl*": "Cl to 1 Ru", "H*": "H to 1 Ru"}, "along_the_path": {"before": {"eV_against_the_top_on_the_structures_mesh": -0.75, "parting_H1–H2_Å": 0.89, "forming_H1–Cl3_Å": 3.4, "bonded": "H to 1 Ru (×2); Cl to 1 Ru"}, "top": {"eV_against_the_top_on_the_structures_mesh": 0.0, "parting_H1–H2_Å": 1.17, "forming_H1–Cl3_Å": 1.51, "bonded": "H to 1 Ru; Cl to 1 Ru"}, "after": {"eV_against_the_top_on_the_structures_mesh": -0.13, "parting_H1–H2_Å": 3.05, "forming_H1–Cl3_Å": 1.3, "bonded": "H to 1 Ru; Cl to 1 Ru"}}, "at_the_top": {"bonds_to_the_slab_Å": {"H2–Ru(s)": [1.73], "Cl3–Ru(s)": [2.59]}, "own_bonds_Å": {"H1–Cl3": 1.51}, "bader_charge_e": -0.34, "bader_charges_e": {"H1": 0.29, "H2": -0.23, "Cl3": -0.4}, "work_function_eV": {"clean": 5.14, "with_it": 5.16}, "d_band_centre_of_the_bonded_atoms_when_clean_eV": -1.33, "largest_move_of_a_slab_atom_Å": 0.18, "wavenumbers_cm-1": "762i 83 100 202 498 810 817 843 1593", "structure_Å": "H1 0.00 0.00 1.96; H2 0.91 -0.65 1.62; Cl3 -1.19 0.84 2.37; Ru(s) 1.34 -0.94 -0.03; Ru(s) -1.94 1.38 -0.05"}}, "run_times": ["a search for a fragment's poses with the learned potential PET-MAD (66 atoms): 206 s on 16 vCPUs (AMD EPYC).", "a search for a step's saddles with the learned potential PET-MAD (67 atoms): 724 s on 16 vCPUs (AMD EPYC).", "rev-vdW-DF2 search for a saddle and its ends in our DFT code, with the learned potential PET-MAD choosing the steps, 2 runs (67 atoms): 104 to 379 s each on 16 vCPUs (AMD EPYC).", "rev-vdW-DF2 relaxation of a slab in our DFT code (64 atoms): 22 s on 16 vCPUs (AMD EPYC).", "rev-vdW-DF2 single point on a slab in our DFT code, with a search for lower electronic states, 3 runs (64 to 67 atoms): 13 to 190 s each on 16 vCPUs (AMD EPYC).", "r²SCAN+rVV10 single point on a slab in our DFT code, with a search for lower electronic states, 2 runs (64 to 67 atoms): 57 to 127 s each on 16 vCPUs (AMD EPYC, Intel Xeon).", "optB88-vdW single point on a slab in our DFT code, with a search for lower electronic states, 2 runs (64 to 67 atoms): 25 to 38 s each on 16 vCPUs (AMD EPYC).", "RPBE single point on a slab in our DFT code, with a search for lower electronic states, 2 runs (64 to 67 atoms): 15 to 46 s each on 16 vCPUs (AMD EPYC).", "searches for saddles and their ends with a learned potential, and not DFT (67 atoms): 12 s on one shared H100.", "rev-vdW-DF2 force constants of an adsorbate by finite differences in our DFT code (67 atoms): 169 s on 16 vCPUs (AMD EPYC)."]}